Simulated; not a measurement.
{"formula": "Ag2Ni2AsO6", "space_group": "C2/m", "property": "band gap", "method": {"name": "HSE06, without phonons or spin–orbit coupling", "program": "dft", "known_error": "In our tests HSE06 and r²SCAN disagreed on which magnets are half-metals, as on Co₂MnSi and Co₂FeSi, and we have no test of one spin's gap against measurement."}, "notes": ["HSE06 exaggerates a metal's splitting of the spins, and can make a half-metal of one that really has no such gap, or no moments.", "The calculation keeps the crystal's symmetry, so it could miss a gap that needs orbitals or charges to order, or atoms to pair.", "The remaining notes are on the crystal's structure and ground state.", "r²SCAN+U can choose the wrong magnetic order, or give one to a crystal that really has none."], "caution": "The crystal's structure or ground state is in some doubt; see the notes after the results.", "structure": {"cell": {"a": 5.047, "b": 8.85, "c": 5.951, "beta": 90.41}, "sites": [["Ag", "4g", 0, 0.1592, 0], ["Ni", "4h", 0, 0.3362, 0.5], ["As", "2c", 0, 0, 0.5], ["O", "4i", 0.2995, 0, 0.6684], ["O", "8j", 0.1524, 0.1544, 0.3296]], "relaxed_in": "r²SCAN+U (U = 2.4 eV on Ni)", "starting_structure": "a calculated one from the Alexandria database"}, "values": {"band_gap_eV": 0.0, "gap_of_one_spin_eV": 3.27, "sizes_of_the_largest_moments_within_atomic_spheres_μB": {"Ni": 1.57, "Ag": 0.11}}, "ground_state": {"method": "r²SCAN+U", "program": "dft", "energy_above_hull_meV_per_atom": 30, "band_gap_eV": 0.0, "magnetic_order": "ferromagnetic", "kind_of_order_is_decided_in_this_method": false}, "notes_on_the_results": {"notes": ["It is a half-metal in HSE06: the minority spin has a gap of 3.27 eV, with the Fermi level about 0.5 eV above the gap's lower edge.", "In r²SCAN+U it is a half-metal too.", "The remaining notes are on the crystal's structure and ground state.", "The magnetic order is undecided, since the lowest states are too close to rank with confidence.", "The ground state's Fermi level lies about 0.6 eV below a gap of about 1.3 eV, with 1 hole between them for every 11 atoms.", "The crystal comes out as a metal with its U, which suits insulators: a U favours moments, and an order of charges or orbitals that would open a gap can be missed."]}, "run_times": {"this_property": ["HSE06 single point with band energies, 2 runs (11 atoms, 108 k-points, bands at 11 k-points, spin-polarised): 6.0 to 7.5 min each on 16 vCPUs.", "PBEsol+U single point, 2 runs (11 atoms, 3×3×3 k-mesh, spin-polarised): 7 to 8 s each on 4 vCPUs (AMD EPYC).", "PBEsol+U search for the lowest filling of the orbitals (11 atoms, 3×3×3 k-mesh, spin-polarised, light settings): 7 s on 4 vCPUs (AMD EPYC).", "Together these used 3.6 vCPU-hours."]}}